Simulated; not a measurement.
{"formula": "NbPtGa", "space_group": "F-43m", "property": "Seebeck coefficient against doping and temperature", "of": {"carriers": "electrons"}, "method": {"name": "Boltzmann equation at a constant relaxation time, on r²SCAN's bands with spin–orbit coupling", "program": "The DFT code and BoltzTraP2 26.3.1", "known_error": "In our tests on 18 doped crystals with gaps under 1 eV in r²SCAN, it missed 76 measured coefficients by 24 μV/K in the median, and nine in ten by under 100."}, "notes": ["BoltzTraP2 interpolated the bands from 188 k-points that symmetry leaves distinct, and misses further points near the edges by about 1 meV.", "In an intermetallic compound of a transition metal, HSE06 can make the gap far too wide.", "The undoped values hang on the gap, and the coefficient above all on the assumption that electrons and holes have the same relaxation time. At 300 K they hold only for a perfect crystal, since a real one's defects can outnumber so few carriers. At 300 K the coefficient can be tens of μV/K off, since the sums count no state over 18 kT from the Fermi level.", "Each mass is that of one parabolic band with as many electrons and the same conductivity or Seebeck coefficient. Those are of the electrons alone, and count the undoped crystal's own among them.", "While one sign of carrier conducts, the coefficient depends on how the relaxation time changes with energy, and not on its length. The second set of values has scattering in proportion to the density of states, which in doped crystals missed measurements by more, nearly always falling short, and sometimes had the wrong sign.", "The highest power factor is sought among the dopings of 10¹⁷ to 10²¹ per cm³ that give the coefficient the carriers' own sign, and leave the Fermi level within 0.5 eV of the gap.", "Doping only moves the Fermi level in the static crystal's bands, which is crude at 10²¹ per cm³. Phonon drag and polarons are left out, and whether the crystal can be so doped or so heated isn't calculated.", "The remaining notes are on the crystal's structure and ground state.", "In an intermetallic compound, boride, carbide or silicide of a transition metal, the gap in r²SCAN can be too wide as well as too narrow.", "With spin–orbit coupling a gap in r²SCAN is usually too narrow, so it needn't be nearer the real one than the gap without."], "caution": "Some of these results are doubtful; see the notes after them.", "structure": {"cell": {"a": 6.027}, "sites": [["Nb", "4a", 0, 0, 0], ["Pt", "4c", 0.25, 0.25, 0.25], ["Ga", "4b", 0.5, 0.5, 0.5]], "relaxed_in": "r²SCAN", "starting_structure": "a calculated one from the Alexandria database"}, "values": {"net_doping_per_cm3": [1e+18, 1e+19, 1e+20, 1e+21], "seebeck_coefficient_microvolt_per_K": {"300 K": [-406, -216, -76, -23], "600 K": [-486, -312, -143, -51], "900 K": [-135, -336, -198, -84]}, "seebeck_coefficient_with_scattering_by_density_of_states_microvolt_per_K": {"300 K": [-344, -158, -30, 11], "600 K": [-427, -242, -74, 18], "900 K": [-279, -283, -117, 10]}, "conductivity_over_relaxation_time_1e18_per_ohm_m_s": {"300 K": [0.15, 1.4, 11, 58], "600 K": [0.12, 1.2, 10, 53], "900 K": [0.42, 1.0, 8.5, 48]}, "undoped_seebeck_coefficient_microvolt_per_K": {"300 K": -210, "600 K": -103, "900 K": -49}, "undoped_seebeck_coefficient_with_scattering_by_density_of_states_microvolt_per_K": {"300 K": -289, "600 K": -316, "900 K": -248}, "undoped_conductivity_over_relaxation_time_1e18_per_ohm_m_s": {"300 K": 2.7e-05, "600 K": 0.029, "900 K": 0.4}, "undoped_carriers_of_each_sign_per_cm3": {"300 K": 110000000000000.0, "600 K": 1.5e+17, "900 K": 2.5e+18}, "fermi_level_above_the_conduction_band_bottom_eV": {"300 K": [-0.06, 0.01, 0.13, 0.41], "600 K": [-0.18, -0.05, 0.1, 0.38], "900 K": [-0.24, -0.14, 0.05, 0.35]}, "conductivity_mass_in_electron_masses": {"300 K": [0.19, 0.2, 0.25, 0.49], "600 K": [0.24, 0.24, 0.28, 0.53], "900 K": [0.29, 0.3, 0.33, 0.59]}, "seebeck_mass_in_electron_masses": {"300 K": [0.5, 0.51, 0.57, 0.77], "600 K": [0.56, 0.56, 0.61, 0.85], "900 K": [0.64, 0.64, 0.68, 0.98]}, "highest_power_factor_over_relaxation_time_1e10_W_per_m_K2_s": {"300 K": 7.7, "600 K": 20, "900 K": 37}, "doping_at_that_power_factor_per_cm3": {"300 K": 3e+19, "600 K": 1e+20, "900 K": 3e+20}, "seebeck_coefficient_at_that_power_factor_microvolt_per_K": {"300 K": -138, "600 K": -136, "900 K": -137}, "gap_of_these_bands_eV": 0.59}, "ground_state": {"method": "r²SCAN", "program": "dft", "energy_above_hull_meV_per_atom": 0, "magnetic_order": "none"}, "notes_on_the_results": {"notes": ["The undoped crystal's own electrons and holes change the coefficient by 10 μV/K or more up to 10¹⁸ per cm³ at 600 K and up to 10¹⁹ at 900 K, and the second set's often at heavier doping and lower temperature too. Those values hang on the gap, and on giving electrons and holes the same relaxation time. HSE06 gives these bands a gap of 0.92 eV.", "The bands have a gap of 0.59 eV, against a gap of 0.72 eV without spin–orbit coupling.", "Within 0.3 eV of their bottom, the conduction bands have minima at X (3 valleys). Valleys with a barrier of under 15 meV between them count as one."]}, "run_times": {"this_property": ["r²SCAN+SOC single point with band energies, 4 runs (3 atoms, 7×7×7 k-mesh): from 13 s (bands at 23 k-points) to 23 s (bands at 94 k-points) on 4 vCPUs (Intel Xeon), summing to 70 s.", "BoltzTraP2, band interpolation and Boltzmann transport (3 atoms, 10 bands, 188 irreducible k-points): 22 s on 4 vCPUs (AMD EPYC).", "BoltzTraP2, band interpolation and search for valleys (3 atoms, 10 bands, 188 irreducible k-points): 29 s on 4 vCPUs (AMD EPYC).", "Together these used 8.1 vCPU-minutes."]}}